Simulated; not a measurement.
{"formula": "LaAu4In", "space_group": "F-43m", "property": "band gap", "method": {"name": "HSE06, without phonons or spin–orbit coupling, but for the values that name the coupling", "program": "dft", "known_error": "In our tests HSE06 closed several narrow gaps, of up to 0.3 eV, and an optical one of 0.75 eV. A zero can also be false where the real crystal has a lower symmetry."}, "structure": {"cell": {"a": 7.989}, "sites": [["La", "4a", 0, 0, 0], ["Au", "16e", 0.6245, 0.6245, 0.6245], ["In", "4c", 0.25, 0.25, 0.25]], "relaxed_in": "r²SCAN", "starting_structure": "a calculated one from the Alexandria database"}, "values": {"band_gap_eV": 0.0, "band_gap_with_spin_orbit_eV": 0.0}, "ground_state": {"method": "r²SCAN", "program": "dft", "energy_above_hull_meV_per_atom": 106, "band_gap_eV": 0.0, "band_gap_with_spin_orbit_eV": 0.0, "magnetic_order": "none"}, "notes_on_the_results": {"notes": ["The valence and conduction bands overlap, by at least 0.05 eV.", "When HSE06 is made self-consistent with spin–orbit coupling, any gap is still under 0.05 eV."]}, "run_times": {"this_property": ["HSE06 single point with band energies (6 atoms, 5×5×5 k-mesh, bands at 5 k-points): 21 s on 16 vCPUs (AMD EPYC).", "HSE06+SOC single point with band energies (6 atoms, 5×5×5 k-mesh, bands at 3 k-points): 2.8 min on 16 vCPUs (AMD EPYC).", "Together these used 50 vCPU-minutes."]}}